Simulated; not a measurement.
{"formula": "Bi3O2F5", "space_group": "Pnma", "property": "effective masses", "method": {"name": "r²SCAN without spin–orbit coupling or phonons, as the bare bands' conductivity masses, averaged over each edge's carriers at 300 K", "program": "The DFT code and BoltzTraP2 26.3.1"}, "notes": ["The layers lie in the ac plane.", "By the lengths of its bonds it only just counts as layered, so the mass within its layers needn't be that of separate sheets.", "A carrier's mass is the harmonic mean over directions.", "The distance to the next band is the least at one k-point, among the states within 0.1 eV of the edge.", "Spin–orbit coupling on its heavy atoms can change the masses markedly.", "Coordinates of k are in the reciprocal axes of the conventional cell.", "The remaining notes are on the crystal's structure and ground state.", "With spin–orbit coupling a gap in r²SCAN is usually too narrow, so it needn't be nearer the real one than the gap without."], "caution": "Some of these results are doubtful; see the notes after them.", "structure": {"cell": {"a": 5.547, "b": 17.622, "c": 6.014}, "sites": [["Bi", "4c", 0.2422, 0.25, 0.0405], ["Bi", "8d", 0.1965, 0.5989, 0.964], ["O", "8d", 0.0171, 0.1706, 0.2641], ["F", "4c", 0.323, 0.25, 0.5875], ["F", "8d", 0.0752, 0.02, 0.2132], ["F", "8d", 0.1566, 0.1268, 0.8487]], "relaxed_in": "r²SCAN", "starting_structure": "a calculated one from the Materials Project"}, "values": {"electron_mass_mₑ": 0.77, "electron_masses_by_direction_mₑ": {"along b": 0.63, "along a": 0.81, "along c": 0.96}, "electron_mass_within_layers_mₑ": 0.88, "electron_density_of_states_mass_mₑ": 0.78, "effective_density_of_conduction_states_at_300_K_per_cm3": 1.7e+19, "conduction_bottom_at": "Γ", "distance_to_the_next_conduction_band_eV": 0.21, "hole_mass_mₑ": 11, "hole_masses_by_direction_mₑ": {"along c": 8.0, "along a": 8.6, "along b": 28}, "hole_mass_within_layers_mₑ": 8.3, "hole_density_of_states_mass_mₑ": 15, "effective_density_of_valence_states_at_300_K_per_cm3": 1.4e+21, "valence_top_at": "zone-boundary point k = (0, 0.5, 0.5)", "distance_to_the_next_valence_band_eV": 0.0}, "ground_state": {"method": "r²SCAN", "program": "dft", "energy_above_hull_meV_per_atom": 16, "magnetic_order": "none"}, "notes_on_the_results": {"notes": ["Two bands meet at the valence top, to within 5 meV.", "HSE06 puts the valence top near k = (0.39, 0, 0), so the holes' masses may differ from these.", "The remaining notes are on the crystal's structure and ground state.", "Learned potentials relaxed some other structures of this formula and put them higher, and DFT didn't calculate them, so one may still be lower.", "The ground state's band edges weren't searched for again with spin–orbit coupling, so its gap with that may be too wide.", "Without spin–orbit coupling, a wide gap in r²SCAN of an oxide of Bi is typically within about 10% of the measured edge of absorption."], "on_the_method": {"known_error": "We have no test on bands as narrow as its holes', whose masses depend strongly on the functional, and whose real carriers often hop as small polarons."}}, "run_times": {"this_property": ["r²SCAN single point with band energies, 6 runs (40 atoms, 18 k-points): from 15 s (bands at 27 k-points) to 2.1 min (bands at 320 k-points) on 16 vCPUs (AMD EPYC), summing to 7.5 min.", "r²SCAN single point with band energies (40 atoms, 18 k-points, bands at 1 k-point): 16 s on 4 vCPUs (AMD EPYC).", "BoltzTraP2, band interpolation and Boltzmann transport (40 atoms, 10 bands, 480 irreducible k-points): 12 s on 4 vCPUs (AMD EPYC).", "Together these used 2.0 vCPU-hours."]}}